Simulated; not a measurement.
{"subject": "Diffusion of one Pt adatom on Mo(110), with half a layer of O in threefold hollows (2×1)", "series": ["Adatoms on Mo(110), with half a layer of O in threefold hollows (2×1), in which the adatom changes"], "substrate": "The cell has Mo₆₄O₈ and one adatom, in 10.89 × 10.89 Å at 109°, and is 23.3 Å high. The slab was cut from the bulk crystal, with 4 atomic layers. The lowest 2 are held at the bulk's places. Its lattice constants are r²SCAN+rVV10's. The pattern of O is borrowed from W(110). The clean slab was relaxed in each semilocal method, also from one random shake, which found nothing lower by over 0.02 eV.", "method": {"r²SCAN+rVV10": "Plane-wave PAW in the DFT code, with a cutoff of 570 eV (the middle of a smooth one), 3 × 3 k-points centred on Γ, Gaussian smearing of 0.15 eV extrapolated to zero, and a dipole correction. Sites and saddles were run without spin, unless a test of each found a lower magnetic state. Each site and saddle is converged to 0.03 eV/Å on DFT's own forces, and each saddle's DFT curvature along its path is negative or nearly zero, unless a doubt says otherwise. Forces had an SCF tolerance of 1e-6 eV an atom, which is looser than the default. Each energy had the default, and the program's search for lower electronic states.", "rev-vdW-DF2": "Converged in the same way in the same cell, with a cutoff of 510 eV. Its points began at r²SCAN+rVV10's, and it had no search of its own for other sites or paths.", "RPBE": "Converged in the same way in the same cell, with a cutoff of 510 eV. Its points began at r²SCAN+rVV10's, and it had no search of its own for other sites or paths.", "search": "The learned potential PET-MAD-S v1.6.0 and then PET-OMAD-S v1.0.0, corrected to this case's 52 r²SCAN+rVV10 points, proposed the structures. From 18 unlike places it found 2 sites and traced 5 paths between sites. Exchange with the surface's atoms isn't covered. Every energy here is DFT's, but which sites a saddle joins, and the stability of each point in other directions, rest on that corrected potential.", "left_out": "The energies have no zero-point or thermal part, and no spin–orbit coupling. The cell is neutral, and the surface has no defects but those named."}, "known_errors": ["Against 87 measured barriers on flat faces, mostly of metals, r²SCAN+rVV10's median error is 26% (0.08 eV), more often too high than too low, which misses our mark of 20%. Between cases that share an adatom or a substrate and differ by over 0.1 eV, it has the right order in 169 of 186 pairs, with a mean error of 47% of the mean difference. The measurements have errors too, and those of different laboratories sometimes differ severalfold. Only 9 of them aren't on metals (Ge(001), Si(001), TiO2(110), graphene), and there the median error is 31% (0.09 eV), or 26% in PBEsol.", "Against 26 measured adsorption energies of metal atoms, nearly all on metals, r²SCAN+rVV10's median error is 26% (0.53 eV; always guessing the measured median gives 15%), and it binds too strongly in 21. That misses our mark of 10%.", "A harder search from other starts, begun on another potential, was made for 19 random cases of this sort (4 slower ones, on the less symmetric faces above all, had not ended, and may do worse). It changed 1 of 18 barriers by over 0.03 eV (+0.12 eV), and 3 more had a value in only one of the searches. Rearranged structures are only met by chance, and it met one over 0.1 eV below the usual search's lowest in 4 of those cases. In one its lowest site was 0.1 eV (3%) lower.", "Thicker or wider slabs of this sort weren't tried with an adatom."], "meanings": "An adsorption energy is from the clean slab and the free atom, and is negative where the atom binds. A barrier for hopping is the highest saddle on the lowest route that was found from the adatom's lowest site to a copy of it, less that site's energy. A structure counts as rearranged, and not as a site, if an atom of the slab has left its place, or if the adatom lies over 2 Å below where it would touch the slab from above (by covalent radii).", "doubts": ["Some of these results are doubtful; see the notes after them."], "energies_eV": {"barrier for hopping, in the easiest direction": {"r²SCAN+rVV10": 0.822, "rev-vdW-DF2": 0.75, "RPBE": 0.689}, "barrier for hopping, in any other direction": {"r²SCAN+rVV10": 2.494, "rev-vdW-DF2": 2.447, "RPBE": 2.482}, "adsorption energy": {"r²SCAN+rVV10": -5.469, "rev-vdW-DF2": -5.358, "RPBE": -4.386}, "adsorption energy in the rearranged structure": {"r²SCAN+rVV10": -5.689}}, "agreement_between_methods": ["The barrier for hopping spans 0.133 eV among these 3 methods, or 18% of their mean size.", "The adsorption energy spans 1.083 eV among these 3 methods, or 21% of their mean size.", "They agree on the sign of each energy that more than one of them gives."], "rates_per_second": {"about": "At 25, 100, 250 and 400 °C, for crossing one copy of that saddle from the site that its barrier counts from, by transition-state theory with no tunnelling or recrossing. Every method takes r²SCAN+rVV10's prefactors, which treat the adatom alone, on a held slab, as a quantum harmonic oscillator. The prefactors haven't been checked against measurements, and an error of 0.1 eV in a barrier changes a rate 49-fold at 25 °C and 5.6-fold at 400 °C.", "hopping, in the easiest direction": {"prefactor": "1.8e12, 1.8e12, 1.8e12, 1.8e12 (from vibrations of 1.8, 2.8 and 4.4 THz at the site, and 2.6 and 4.6 THz across the saddle)", "r²SCAN+rVV10": "2.3e-2, 1.5e1, 2.2e4, 1.3e6", "rev-vdW-DF2": "3.9e-1, 1.4e2, 1.1e5, 4.4e6", "RPBE": "4.1e0, 9.1e2, 4.2e5, 1.3e7", "fastest_over_slowest": "1.8e2, 63, 19, 9.9"}, "hopping, in any other direction": {"prefactor": "1.8e12, 1.8e12, 1.8e12, 1.8e12 (assumed to be that for hopping in the easiest direction, so these rates may be tenfold off or more)", "r²SCAN+rVV10": "1.3e-30, 3.8e-22, 1.7e-12, 3.9e-7", "rev-vdW-DF2": "8.0e-30, 1.6e-21, 4.9e-12, 8.8e-7", "RPBE": "2.0e-30, 5.5e-22, 2.3e-12, 4.8e-7", "fastest_over_slowest": "6.2, 4.3, 2.8, 2.2"}}, "routes_in_r²SCAN+rVV10": {"barrier for hopping, in the easiest direction": "On the corrected potential the route has 1 move, of 2.7 Å, and advances by (-0.9, 2.6) Å.", "barrier for hopping, in any other direction": "On the corrected potential the route has 2 moves, of 3.6 and 2.1 Å, and advances by (-5.5, 0.0) Å. At its highest saddle it is mostly the surface's atoms that move."}, "sites_and_saddles_in_r²SCAN+rVV10": {"lowest site": {"nearest_neighbours_A": "1 Mo at 2.51, 1 Mo at 2.59, 1 Mo at 2.66", "height_over_the_clean_slab's_outermost_atom_A": 0.78, "most_displaced_atom_of_the_slab": "O, by 0.15 Å", "adatom's_Bader_charge_e": -0.54, "adatom's_Hirshfeld_moment_muB": 0.0, "change_in_the_work_function_eV": -0.21, "atoms_around_the_adatom_A": "Pt 0.00 0.00 0.00; Mo 0.55 1.49 -1.95; Mo -1.22 -1.33 -1.86; Mo 1.44 -1.21 -1.88; O -2.74 -0.40 -0.78; Mo -2.05 1.25 -1.84; O 2.91 -0.32 -0.76; O 2.06 2.29 -0.75; O -1.74 -2.97 -0.76; Mo 3.39 1.29 -1.91; Mo -0.28 0.04 -4.11"}, "saddle of the hop in the easiest direction": {"energy_over_the_lowest_site_eV": 0.822, "nearest_neighbours_A": "1 Mo at 2.41, 1 Mo at 2.57", "height_over_the_clean_slab's_outermost_atom_A": 0.96, "most_displaced_atom_of_the_slab": "O, by 0.18 Å", "adatom's_Bader_charge_e": -0.49, "adatom's_Hirshfeld_moment_muB": 0.0, "change_in_the_work_function_eV": -0.15, "adatom's_rough_share_of_the_motion_along_the_path": 0.93, "atoms_around_the_adatom_A": "Pt 0.00 0.00 0.00; Mo 1.15 0.21 -2.10; Mo -1.56 0.08 -2.04; O -2.19 -1.63 -0.95; O 2.65 1.10 -0.94; Mo -0.64 -2.47 -2.03; O -3.00 1.04 -0.95; Mo 0.17 2.73 -2.09; Mo 1.98 -2.36 -2.11; O 3.42 -1.53 -0.95; O 1.60 3.61 -0.96; Mo -2.43 2.65 -2.06"}, "saddle of the hop in another direction": {"energy_over_the_lowest_site_eV": 2.494, "nearest_neighbours_A": "1 O at 1.93, 1 O at 2.05, 1 Mo at 2.53, 1 Mo at 2.58, 1 Mo at 2.64", "height_over_the_clean_slab's_outermost_atom_A": 0.73, "most_displaced_atom_of_the_slab": "O, by 1.15 Å, with its neighbours 1 Pt at 1.93, 1 Mo at 2.01, 1 Mo at 2.25 Å", "adatom's_Bader_charge_e": 0.08, "adatom's_Hirshfeld_moment_muB": 0.0, "change_in_the_work_function_eV": -0.17, "adatom's_rough_share_of_the_motion_along_the_path": 0.07, "atoms_around_the_adatom_A": "Pt 0.00 0.00 0.00; O 0.48 -1.86 -0.16; O -0.44 1.92 -0.57; Mo 1.38 0.85 -1.95; Mo -1.56 0.81 -1.89; Mo -0.69 -1.80 -1.80; Mo 2.10 -1.91 -1.71; Mo 0.40 3.32 -1.86; Mo 0.35 -0.54 -4.01; O 1.74 -3.64 -0.76; Mo -3.26 -1.88 -1.85"}, "rearranged structure": {"energy_over_the_lowest_site_eV": -0.221, "nearest_neighbours_A": "1 Mo at 2.52, 1 Mo at 2.53, 1 Mo at 2.85, 1 Mo at 2.86", "height_over_the_clean_slab's_outermost_atom_A": 0.71, "most_displaced_atom_of_the_slab": "O, by 2.80 Å, with its neighbours 2 Mo at 2.01, 1 Mo at 2.08 Å", "adatom's_Bader_charge_e": -0.67, "adatom's_Hirshfeld_moment_muB": 0.0, "change_in_the_work_function_eV": -0.14, "atoms_around_the_adatom_A": "Pt 0.00 0.00 0.00; Mo 0.94 1.36 -1.90; Mo -0.96 -1.34 -1.92; Mo -1.74 1.20 -1.91; Mo 1.88 -1.31 -1.72; O 3.26 -0.31 -0.66; O 1.36 -2.98 -0.69; O -2.98 2.14 -0.65; Mo 0.08 -0.08 -4.03"}}, "clean_surface": {"work_function_eV": {"r²SCAN+rVV10": 5.16, "rev-vdW-DF2": 5.37, "RPBE": 5.03}, "top_layer's_d_band_centre_from_the_Fermi_level_eV": {"r²SCAN+rVV10": {"Mo": -0.33}}}, "free_atom": {"moment_muB": {"r²SCAN+rVV10": 2.0, "rev-vdW-DF2": 2.0, "RPBE": 2.0}, "has_fractional_occupations_in": ["rev-vdW-DF2"]}, "notes_on_the_results": {"doubts": ["In rev-vdW-DF2 another search's lowest site relaxed into a rearranged structure, 0.24 eV under its own. So its barriers are those of a metastable adatom.", "In RPBE another search's lowest site relaxed into a rearranged structure, 0.30 eV under its own. So its barriers are those of a metastable adatom.", "r²SCAN+rVV10 converged on a lower minimum than the one given, which the search's last paths don't include, so it may have missed a lower site.", "The search met a structure in which the atom has gone beneath the surface, or displaced or reacted with its atoms, and which is 0.22 eV lower in r²SCAN+rVV10. So any barriers are those of a metastable adatom, and the barrier to that structure, which wasn't calculated, may be lower."]}, "run_times": ["r²SCAN+rVV10 relaxation of a clean slab (72 atoms): 1,120 s on 16 vCPUs (AMD EPYC).", "search for sites and paths on the learned potential PET-MAD-S v1.6.0 (73 atoms): 152 s on 8 vCPUs (Intel Xeon).", "r²SCAN+rVV10 single points that steer the search in the DFT code, 9 runs (73 atoms): 11 to 26 s each on one H100.", "search for sites and paths on the learned potential PET-OMAD-S v1.0.0, corrected to the DFT points so far, 7 runs (73 atoms): 122 to 648 s each on 8 vCPUs (AMD EPYC, Intel Xeon).", "r²SCAN+rVV10 points that settle a minimum, and its search for lower states, in the DFT code, 3 runs (73 atoms): 46 to 62 s each on one H100.", "r²SCAN+rVV10 points that settle a saddle, and its search for lower states, in the DFT code, 6 runs (73 atoms): 52 to 90 s each on one H100.", "r²SCAN+rVV10 single point of a clean slab, with the search for lower states, in the DFT code (72 atoms): 972 s on 16 vCPUs (AMD EPYC).", "r²SCAN+rVV10 states of a free atom in the DFT code (1 atoms): 323 s on 8 vCPUs (AMD EPYC).", "r²SCAN+rVV10 single points for the adatom's vibrations in the DFT code, 2 runs (73 atoms): 27 to 35 s each on one H100.", "rev-vdW-DF2 relaxation of a clean slab, 2 runs (72 atoms): 62 to 429 s each on 16 vCPUs (AMD EPYC, Intel Xeon).", "rev-vdW-DF2 single point of a clean slab, with the search for lower states, in the DFT code (72 atoms): 368 s on 16 vCPUs (Intel Xeon).", "rev-vdW-DF2 states of a free atom in the DFT code (1 atoms): 52 s on 8 vCPUs (AMD EPYC).", "rev-vdW-DF2 points that settle a minimum, and its search for lower states, in the DFT code, 2 runs (73 atoms): 34 to 35 s each on one H100.", "rev-vdW-DF2 points that settle a saddle, and its search for lower states, in the DFT code, 3 runs (73 atoms): 36 to 48 s each on one H100.", "RPBE relaxation of a clean slab, 2 runs (72 atoms): 64 to 455 s each on 16 vCPUs (AMD EPYC, Intel Xeon).", "RPBE single point of a clean slab, with the search for lower states, in the DFT code (72 atoms): 380 s on 16 vCPUs (Intel Xeon).", "RPBE states of a free atom in the DFT code (1 atoms): 31 s on 8 vCPUs (AMD EPYC).", "RPBE points that settle a minimum, and its search for lower states, in the DFT code, 2 runs (73 atoms): 31 to 45 s each on one H100.", "RPBE points that settle a saddle, and its search for lower states, in the DFT code, 3 runs (73 atoms): 31 to 48 s each on one H100."]}